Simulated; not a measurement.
{"formula": "Hf2TiNi2Pd2As4", "space_group": "Pm", "property": "orbital make-up of the electronic states", "method": {"name": "r²SCAN, with Löwdin's projections of the states", "program": "our DFT code", "known_error": "In our tests on 61 crystals, our DFT code and VASP agreed within 0.05 eV on a centre and 1 point on a share nine times in ten, but another choice of orbitals often changes a share by 10 to 60% of itself, and typically moves a centre by 0.1 eV, or by 0.3 for an early metal's d and 0.7 for a metal's p."}, "notes": ["Our DFT code projects the states on free atoms' orbitals, made orthogonal by Löwdin's method, and our own script averages over energy, so counts and shares are approximate.", "A shell's centre is the mean energy of the middle 80% of its filled states, over all its element's atoms, and its marks are the means around their 10% and 90% points. Its count includes its share of the bonds, so a formally empty shell has one too.", "Energies are from the Fermi level, and states are counted down to −12 eV, or −17 for Hf 5d, Ti 3d, As 4s and As 4p. A shell may have gaps between its marks, so its centre is a mean and needn't be a level. Weight in a distant band can pull a mark far out, and the centre too.", "Densities of states are of both spins, and are converged to about 5%, except beside narrow peaks and in dips. Those at the Fermi level are averaged over about 0.1 eV, so beside a steep edge they take in its tail.", "The rest of the states lies in shells that aren't named, such as most elements' outer s, or in no orbital, as between the atoms. Most metals' empty p shells aren't projected on, so their neighbours' counts and shares take in part of that weight.", "These states are calculated without spin–orbit coupling, which would split Hf 5d."], "values": {"filled_shells": {"Hf 5d": {"electrons_per_atom": 3.1, "centre_eV": -3.3, "lower_mark_eV": null, "upper_mark_eV": -0.8}, "Ti 3d": {"electrons_per_atom": 2.9, "centre_eV": -2.23, "lower_mark_eV": -6.1, "upper_mark_eV": -0.6}, "Ni 3d": {"electrons_per_atom": 8.9, "centre_eV": -2.27, "lower_mark_eV": -4.1, "upper_mark_eV": -1.0}, "Pd 4d": {"electrons_per_atom": 9.2, "centre_eV": -3.76, "lower_mark_eV": -5.6, "upper_mark_eV": -1.8}, "As 4s": {"electrons_per_atom": 1.5, "centre_eV": -12.24, "lower_mark_eV": -13.2, "upper_mark_eV": -7.9}, "As 4p": {"electrons_per_atom": 3.8, "centre_eV": -4.39, "lower_mark_eV": -6.6, "upper_mark_eV": -1.3}}, "states_at_the_fermi_level_per_eV_per_atom": 0.14, "mean_states_per_eV_per_atom_in_ranges_from_the_fermi_level": {"−1.5 to 0 eV": 0.6, "−0.3 to 0 eV": 0.16, "0 to 0.3 eV": 0.43, "0 to 1.5 eV": 0.58}, "shares_at_the_fermi_level_percent": {"Hf 5d": 24, "Ti 3d": 23, "Ni 3d": 21, "As 4p": 18, "Pd 4d": 9, "As 4s": 1, "the rest": 4}, "states_at_the_fermi_level_per_eV_per_atom_of_its_element": {"Hf 5d": 0.18, "Ti 3d": 0.37, "Ni 3d": 0.16, "Pd 4d": 0.072, "As 4s": 0.005, "As 4p": 0.069}}, "structure": {"cell": {"a": 6.372, "b": 3.804, "c": 7.459, "beta": 91.25}, "sites": [["Hf", "1a", 0, 0, 0], ["Hf", "1b", 0.44, 0.5, 0.499], ["Ti", "1a", 0.5048, 0, 0.8641], ["Ni", "1a", 0.1145, 0, 0.6326], ["Ni", "1b", 0.8308, 0.5, 0.7393], ["Pd", "1a", 0.6054, 0, 0.2521], ["Pd", "1b", 0.3173, 0.5, 0.1244], ["As", "1a", 0.178, 0, 0.3253], ["As", "1a", 0.7377, 0, 0.5743], ["As", "1b", 0.2116, 0.5, 0.7981], ["As", "1b", 0.7162, 0.5, 0.0421]], "relaxed_in": "r²SCAN", "starting_structure": "a calculated one from the Open Quantum Materials Database"}, "ground_state": {"method": "r²SCAN", "program": "our DFT code", "energy_above_hull_meV_per_atom": 20, "magnetic_order": "none"}, "notes_on_the_results": {"notes": ["Part of Hf 5d lies far down, among the s bands, which pull its lower mark down to −8.7 eV, so that isn't given as a value.", "Within 1.5 eV of the Fermi level the density of states, per eV and atom and averaged over about 0.1 eV, is highest (0.84) at −1.30 eV. Within 1.5 eV of the Fermi level it is lowest (0.13) at −0.05 eV."]}, "run_times": {"this_property": ["Our DFT code, r²SCAN single point with density of states (11 atoms, 270 k-points, 1,683-point k-mesh for the density of states): 1.7 min on 16 vCPUs (AMD EPYC)."]}}